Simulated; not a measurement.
{"formula": "MgAl3SiO6(BO3)", "space_group": "Pnma", "property": "orbital make-up of the electronic states", "method": {"name": "r²SCAN, with Löwdin's projections of the states", "program": "our DFT code", "known_error": "In our tests on 61 crystals, our DFT code and VASP agreed within 0.05 eV on a centre and 1 point on a share nine times in ten, but another choice of orbitals often changes a share by 10 to 60% of itself, and typically moves a centre by 0.1 eV, or by 0.3 for an early metal's d and 0.7 for a metal's p."}, "notes": ["Our DFT code projects the states on free atoms' orbitals, made orthogonal by Löwdin's method, and our own script averages over energy, so counts and shares are approximate.", "A shell's centre is the mean energy of the middle 80% of its filled states, over all its element's atoms, and its marks are the means around their 10% and 90% points. Its count includes its share of the bonds, so a formally empty shell has one too.", "What a shell has below the lowest energy that is counted, as in the 2s bands of N, O and F, is left out, so its count can be short.", "Energies are from the valence-band top, and states are counted down to −12 eV. A shell may have gaps between its marks, so its centre is a mean and needn't be a level. Weight in a distant band can pull a mark far out, and the centre too.", "The shares of the highest filled and the lowest empty state are means over any states that are degenerate with them. Those within 0.3 eV can differ, since a flatter band nearby can outweigh that state.", "The remaining notes are on the crystal's structure and ground state.", "The gap in r²SCAN is typically 20 to 30% too narrow, by our tests."], "caution": "Some of these results are doubtful; see the notes after them.", "structure": {"cell": {"a": 10.966, "b": 5.762, "c": 10.337}, "sites": [["Mg", "4c", 0.2186, 0.25, 0.0923], ["Al", "4a", 0, 0, 0], ["Al", "4b", 0, 0, 0.5], ["Al", "4c", 0.4476, 0.25, 0.2262], ["Si", "4c", 0.2632, 0.25, 0.4338], ["B", "4c", 0.4992, 0.25, 0.7511], ["O", "4c", 0.0031, 0.25, 0.8789], ["O", "4c", 0.0224, 0.25, 0.1187], ["O", "4c", 0.1197, 0.25, 0.4746], ["O", "4c", 0.2877, 0.25, 0.2752], ["O", "4c", 0.3995, 0.25, 0.047], ["O", "8d", 0.0015, 0.5452, 0.3193], ["O", "8d", 0.1709, 0.5222, 0.9925]], "relaxed_in": "r²SCAN", "starting_structure": "a calculated one from the Materials Project"}, "values": {"filled_shells": {"Al 3p": {"electrons_per_atom": 0.7, "centre_eV": -3.98, "lower_mark_eV": -6.7, "upper_mark_eV": -1.7}, "Si 3p": {"electrons_per_atom": 0.9, "centre_eV": -4.13, "lower_mark_eV": -5.5, "upper_mark_eV": -1.9}, "B 2p": {"electrons_per_atom": 1.1, "centre_eV": -4.91, "lower_mark_eV": -6.8, "upper_mark_eV": -2.4}, "O 2p": {"electrons_per_atom": 5.2, "centre_eV": -2.77, "lower_mark_eV": -6.2, "upper_mark_eV": -0.7}}, "shares_within_0.3_eV_of_the_valence_band_top_percent": {"O 2p": 98, "the rest": 1}, "shares_within_0.3_eV_of_the_conduction_band_bottom_percent": {"Al 3p": 5, "O 2p": 2, "Si 3p": 1, "B 2p": 1, "the rest": 91}, "shares_of_the_highest_filled_state_percent": {"O 2p": 99, "the rest": 1}, "shares_of_the_lowest_empty_state_percent": {"Si 3p": 1, "Al 3p": 1, "the rest": 98}}, "ground_state": {"method": "r²SCAN", "program": "our DFT code", "energy_above_hull_meV_per_atom": 0, "magnetic_order": "none"}, "notes_on_the_results": {"notes": ["The rest of the states lies in shells that aren't named, such as most elements' outer s, or in no orbital, as between the atoms. At the conduction-band bottom it is so large that the named shells are a poor description. Most metals' empty p shells aren't projected on, so their neighbours' counts and shares take in part of that weight."]}, "run_times": {"this_property": ["Our DFT code, r²SCAN single point with density of states (60 atoms, 45 k-points, 300-point k-mesh for the density of states): 2.7 min on 16 vCPUs (Intel Xeon)."]}}